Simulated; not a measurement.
{"formula": "Rb6MgF8", "space_group": "Fm-3m", "property": "relaxed structure and formation energy", "method": {"name": "r²SCAN", "program": "dft", "known_error": "On oxides and halides in our tests, it missed measured formation enthalpies by 0.07 eV per atom and volumes by 1% on average. Its competing phases and elements may have used any of our builds. Put on one zero, their energies agreed within 0.13 meV per atom in nine of ten, but about one magnetic run in fifty ended in another state."}, "notes": ["A learned potential took the relaxation's first steps, and DFT finished it. No distortion of lower symmetry was looked for, except any that an order of spins or orbitals brings, so the crystal may be unstable against one.", "The hull is built from a list of measured and predicted phases of these elements, in the same method. Most of those were relaxed by a learned potential and then loosely by DFT, which in a few left the potential's cell as it was.", "A label such as F1 counts that element's sites, in the structure's order.", "The formation energy is relative to bcc Rb, hcp Mg and F₂ molecules.", "Our list of phases has no other structure of this formula, so none was compared.", "The gap of a halide in r²SCAN is typically 25 to 35% too narrow, by our tests."], "values": {"formation_energy_eV_per_atom": -3.055, "energy_above_hull_meV_per_atom": 47, "cohesive_energy_eV_per_atom": 3.94, "band_gap_eV": 5.59, "gap_is_direct": false, "least_direct_gap_eV": 5.69, "density_g_per_cm3": 3.5, "volume_Å3_per_atom": 21.78, "magnetic_order": "none", "dimensions_of_bonding": 3, "is_polar": false, "nearest_neighbours_Å": {"Mg–F": 2.05, "Rb–F": 2.73}, "neighbours": {"Rb": "6 F (2 at 2.73 and 4 at 2.82 Å)", "Mg": "6 F at 2.05 Å [MgF₆ octahedron]", "F1": "6 Rb at 2.73 Å", "F2": "1 Mg at 2.05 Å and 4 Rb at 2.82 Å"}, "shortest_distances_of_other_pairs_Å": {"Rb–Rb": 3.87, "Rb–Mg": 3.87}, "lowest_mixture_of_other_formulas": [{"formula": "RbF", "space_group": "Fm-3m", "share_of_atoms": 0.533, "formation_energy_eV_per_atom": -2.87, "structure_is_from": "the Materials Project"}, {"formula": "Rb2MgF4", "space_group": "I4/mmm", "share_of_atoms": 0.467, "formation_energy_eV_per_atom": -3.368, "structure_is_from": "the Materials Project"}], "energy_above_that_mixture_meV_per_atom": 47}, "structure": {"cell": {"a": 10.932}, "sites": [["Rb", "24d", 0, 0.25, 0.25], ["Mg", "4a", 0, 0, 0], ["F", "8c", 0.25, 0.25, 0.25], ["F", "24e", 0.1877, 0, 0]], "relaxed_in": "r²SCAN", "before_relaxation": {"source": "a calculated one, made by putting other elements into a structure from the Materials Project or the Crystallography Open Database and relaxing it with the learned potential PET-OMat", "space_group": "Fm-3m", "cell": {"a": 11.109}, "sites": [["Rb", "24d", 0, 0.25, 0.25], ["Mg", "4a", 0, 0, 0], ["F", "8c", 0.25, 0.25, 0.25], ["F", "24e", 0.1882, 0, 0]]}}, "notes_on_the_results": {"notes": ["No moments survive from a start with parallel spins.", "The band gap is indirect, from X to Γ. The least direct gap lies at Γ."]}, "run_times": {"relaxation_and_ground_state": ["The learned potential PET-MAD, first guess at the structure, which DFT may not use (15 atoms): 7 s on 4 vCPUs (Intel Xeon).", "r²SCAN single point, 2 runs (15 atoms): 8 s (5×5×5 k-mesh) and 12 s (3×3×3 k-mesh, spin-polarised) on 4 vCPUs (Intel Xeon).", "r²SCAN relaxation (15 atoms, 3×3×3 k-mesh, 4 steps): 12 s on 4 vCPUs (Intel Xeon).", "r²SCAN single point with band energies, 2 runs (15 atoms, 3×3×3 k-mesh): 7 s (bands at 5 k-points) and 14 s (bands at 21 k-points) on 4 vCPUs (Intel Xeon).", "Together these used 4.0 vCPU-minutes."]}}